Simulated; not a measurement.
{"formula": "KTl2Sn2Br7", "space_group": "Imm2", "property": "spin–orbit splittings at the band edges", "method": {"name": "r²SCAN with spin–orbit coupling", "program": "dft", "known_error": "In our tests on 11 semiconductors with no atom heavier than tellurium, r²SCAN's split-off energies were typically 5% under the measured ones (in Carrier and Wei, arXiv:cond-mat/0403409), while its gaps are usually too narrow, and its spin splittings have had only one test against measurement (Sakano et al., arXiv:1205.3005)."}, "notes": ["The bands, and so the gap, were made self-consistent with spin–orbit coupling, with no atom moved.", "Coordinates of k are in the reciprocal axes of the conventional cell.", "The remaining notes are on the crystal's structure and ground state.", "Without spin–orbit coupling, the gap in r²SCAN+rVV10 of a halide of Tl or Pb is typically about 10% too narrow.", "With spin–orbit coupling a gap in r²SCAN+rVV10 is usually too narrow, so it needn't be nearer the real one than the gap without."], "structure": {"cell": {"a": 5.756, "b": 24.38, "c": 6.418}, "sites": [["K", "2a", 0, 0, 0], ["Tl", "4d", 0, 0.2906, 0.512], ["Sn", "4d", 0, 0.387, 0.909], ["Br", "2b", 0, 0.5, 0.7916], ["Br", "4d", 0, 0.1135, 0.3517], ["Br", "4d", 0, 0.2662, 1.034], ["Br", "4d", 0, 0.4163, 0.3101]], "relaxed_in": "r²SCAN+rVV10", "starting_structure": "a calculated one from the Alexandria database"}, "values": {"r²SCAN_gap_without_the_coupling_eV": 1.95, "r²SCAN_gap_with_the_coupling_eV": 1.76, "valence_top_at": "zone-boundary point k = (0.5, 0.5, 0.5)", "conduction_bottom_at": "zone-boundary point k = (0.5, 0.5, 0.5)", "valence_spin_splitting_meV": 28, "conduction_spin_splitting_meV": 110}, "ground_state": {"method": "r²SCAN+rVV10", "program": "dft", "energy_above_hull_meV_per_atom": 81, "magnetic_order": "none"}, "notes_on_the_results": {"notes": ["Without the coupling, neither edge is a threefold level that lies clear of the other bands, so no split-off energy is given.", "Spins at the valence edge: the band's two branches lie 28 meV apart, with their spins along [0 0 1]. The edge is a valley away from the k-points at which time reversal makes them meet, so it has no linear coefficient. Of such points the band comes nearest to the edge at the zone-boundary point k = (0.5, 0, 0.5), 13 meV lower, near which its branches part by 2αk, with α of 0.17 eV Å along [0 1 0], 0.12 roughly along [3 0 2], and next to nothing at right angles to both.", "Spins at the conduction edge: the next level's spin isn't opposed to the edge's. The edge and the nearest level with an opposed spin lie 107 meV apart, with their spins along [0 0 1]. The edge is a valley away from the k-points at which time reversal makes them meet, so it has no linear coefficient. Of such points the band comes nearest to the edge at the zone-boundary point k = (0.5, 0, 0.5), 20 meV higher, near which its branches part by 2αk, with α of 0.34 eV Å along [0 1 0], 0.22 roughly along [3 0 1], and next to nothing at right angles to both."]}, "run_times": {"this_property": ["r²SCAN single point, 2 runs (12 atoms): 11 s (25 k-points) and 21 s (100 k-points) on 4 vCPUs (Intel Xeon).", "r²SCAN single point with band energies (12 atoms, 25 k-points, bands at 60 k-points): 16 s on 16 vCPUs (Intel Xeon).", "r²SCAN single point with band energies, 2 runs (12 atoms, 25 k-points): 12 s (bands at 15 k-points) and 28 s (bands at 32 k-points) on 4 vCPUs (Intel Xeon).", "r²SCAN+SOC single point with band energies (12 atoms, 25 k-points, with a search for the band edges over many further k-points): 95 s on 16 vCPUs (Intel Xeon).", "Together these used 34 vCPU-minutes."]}}